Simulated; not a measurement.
{"formula": "NdNiAl", "space_group": "P-62m", "property": "Bader charges", "method": {"name": "r²SCAN, with Bader's analysis of the density", "program": "our DFT code", "known_error": "In our tests on ten compounds of lanthanides with 4f in the core, our DFT code's charge on the lanthanide was 0.03 to 0.08 e higher than VASP's, and no other element's differed by more."}, "notes": ["Sites are numbered by element in the order of the structure's list, and are given only where an element's atoms differ by 0.05 e or more.", "A Bader charge is not an oxidation state: in a salt it's usually smaller, and in an alloy it also counts how the atoms share the space.", "Our own script averages the atoms' charges, and gives any maximum of the density on a bond between two like atoms of a non-metal or metalloid to those atoms.", "Electrons between the atoms, as in an electride, count as an atom's unless the density has a maximum there.", "The remaining notes are on the crystal's structure and ground state.", "A real form can lie above another if it is made at high pressure or temperature. DFT can also misrank two forms, as r²SCAN puts rutile above anatase, and hcp Co above bcc.", "Nd is calculated as trivalent, with its 4f electrons held in the core, so their moment and levels are left out. Its PAW file is pslibrary's, regenerated with an added f projector that was set by agreement with VASP."], "caution": "The crystal's structure or ground state is in some doubt; see the notes after the results.", "structure": {"cell": {"a": 7.017, "c": 4.065}, "sites": [["Nd", "3f", 0.4202, 0, 0], ["Ni", "1a", 0, 0, 0], ["Ni", "2d", "1/3", "2/3", 0.5], ["Al", "3g", 0.7745, 0, 0.5]], "relaxed_in": "r²SCAN", "starting_structure": "a calculated one from the Materials Project"}, "values": {"mean_charges_e": {"Nd": 1.27, "Ni": -1.71, "Al": 0.43}, "charges_of_unlike_sites_e": {"Ni1": -2.43, "Ni2": -1.35}, "mean_basin_volumes_Å3": {"Nd": 20.0, "Ni": 22.2, "Al": 15.5}}, "ground_state": {"method": "r²SCAN", "program": "our DFT code", "energy_above_hull_meV_per_atom": 7, "magnetic_order_without_4f_moments": "none"}, "notes_on_the_results": {"notes": ["The remaining notes are on the crystal's structure and ground state.", "The crystal lies 7 meV per atom above another structure of this formula, one built by analogy with a form of LaNiAl, in space group Pnma."]}, "run_times": {"this_property": ["Our DFT code, r²SCAN single point with Bader charges (9 atoms, 588 k-points): 57 s on 4 vCPUs (AMD EPYC)."]}}